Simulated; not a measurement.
{"material": "amorphous Ta₅₂Ti₂₈Nb₂₀ oxide", "family": "optical oxide films and glasses", "design": {"base": "Ta", "second": "Nb", "second_percent": 20, "third": "Ti", "third_percent": 28, "fourth": null, "fourth_percent": 0}, "nominal_atomic_percent": {"Nb": 5.95, "O": 70.24, "Ta": 15.48, "Ti": 8.33}, "method": "One cell of this glass, which learned potentials quenched from the melt and DFT then relaxed. One cell's values scatter about the glass's. Springs kept the hot anions from pairing. So fast a quench leaves more disorder than a real glass has, and the composition may really crystallise or unmix. VASP then calculated the cells in r²SCAN+rVV10 at one k-point, without spin. A cell counts as relaxed if no force is over 0.15 eV/Å. A learned potential proposes how the ions follow a strain or a field, and directions in which it slides are pinned. That can leave one cell's modulus a fifth too high. The moduli are Voigt's averages, an upper bound. Neighbours are counted within 1.32 times the cation's usual distance to its three nearest anions, and their means are over the cations. The mean bond length averages each kind of bond's median. The formation energy is from the elements' crystals and molecules, whose runs had their own cutoff and k-meshes, with no correction. The electrons' responses are plain r²SCAN's. The spectrum is of independent electrons on a finer mesh, with the empty bands raised by HSE06's shift. Tauc's line is fitted where α is 30,000 to 200,000 per cm, and no gap is given where it ends well below the cells' lowest transitions. The index is at 633 nm, from ε∞ in a finite field, with that spectrum's dispersion.", "check_against_measurements": {"summary": "Against measurements on dense films and bulk glasses of oxides and oxynitrides, this method's mean error, and its root-mean-square error in a change, were: density 1% low and 5% (45 cases); Young's modulus 18% low and 21% (29 cases); index 1% high and 3% (34 cases); dielectric constant κ 3% low and 37% (76 cases); Tauc gap 13% low and 23% (31 cases, and 1 with no value). Over amorphous materials of all sorts, they were 1% high and 2% for 50 bond lengths, and 1% high and 13% for 53 coordination numbers. No formation energy or thermal conductivity was compared.", "properties": {"density": {"bar": "met", "least_change_taken_as_resolved": "12%"}, "Young's modulus": {"bar": "missed, with an error in a change of 21% (23% among films), against a bar of 11% and 64% for predicting no change", "least_change_taken_as_resolved": "26%"}, "refractive index": {"bar": "missed, with an error in a change of 4.1% among films, against a bar of 3.5% and 19% for predicting no change", "least_change_taken_as_resolved": "7%"}, "dielectric constant κ": {"bar": "missed, with an error in a change of 37% (45% among films), against a bar of 15% and 90% for predicting no change", "least_change_taken_as_resolved": "57%"}, "Tauc gap": {"bar": "missed, with an error in a change of 23%, against a bar of 9% and 39% for predicting no change", "least_change_taken_as_resolved": "26%"}, "mean bond length": {"bar": "missed, with an error in a change of 2.7% among films, against a bar of 2% and 22% for predicting no change", "least_change_taken_as_resolved": "4%"}, "mean coordination number": {"bar": "missed, with an error in a change of 13% (15% among films), against a bar of 10% and 69% for predicting no change", "least_change_taken_as_resolved": "17%"}}}, "atoms_in_the_cell": {"Nb": 6, "O": 73, "Ta": 16, "Ti": 9}, "density_g_per_cm3": 5.907, "youngs_modulus_gpa": 88.553, "mean_coordination": 5.581, "mean_bond_length_angstrom": 1.952, "formation_energy_ev_per_atom": -3.051, "static_dielectric_constant": 21.341, "refractive_index": 2.178, "tauc_gap_ev": 4.249, "bulk_modulus_gpa": 74.159, "shear_modulus_gpa": 34.033, "electronic_dielectric_constant": 4.517, "hse06_gap_between_levels_at_gamma_ev": 4.12, "failures": [], "structure_from_the_learned_potential": {"cubic_cell_side_angstrom": 11.264, "positions_angstrom": {"Nb": [[7.059, 2.107, 2.574], [2.408, 10.132, 7.685], [9.436, 10.939, 4.406], [6.386, 9.17, 7.089], [9.825, 10.218, 8.231], [10.673, 0.911, 1.158]], "O": [[9.74, 11.158, 6.188], [11.077, 9.807, 3.941], [0.56, 7.84, 5.918], [4.076, 10.711, 1.167], [2.208, 9.886, 5.659], [7.129, 7.52, 5.969], [3.973, 3.843, 0.013], [8.933, 2.323, 1.408], [7.706, 2.722, 10.095], [2.0, 5.241, 10.086], [9.921, 0.912, 8.415], [0.676, 10.605, 7.777], [6.692, 0.243, 2.207], [1.094, 5.415, 7.538], [9.955, 5.547, 1.832], [7.393, 7.641, 10.569], [2.782, 3.006, 6.193], [1.827, 2.876, 8.749], [7.75, 5.326, 7.832], [8.477, 9.401, 4.334], [6.612, 11.158, 6.609], [4.977, 8.416, 0.607], [2.677, 9.378, 3.293], [3.775, 2.229, 2.505], [2.953, 10.163, 9.625], [6.334, 7.468, 8.403], [8.053, 1.053, 4.26], [10.514, 0.965, 3.225], [5.862, 2.287, 4.027], [0.814, 2.175, 1.716], [2.033, 4.4, 2.033], [9.013, 4.525, 5.345], [8.484, 6.651, 4.064], [5.104, 9.075, 3.036], [5.952, 4.927, 10.084], [5.042, 2.258, 6.343], [0.73, 6.415, 0.683], [11.017, 4.207, 3.557], [3.435, 6.648, 2.278], [2.225, 8.862, 0.703], [6.033, 9.328, 5.074], [2.037, 8.203, 8.07], [9.353, 10.663, 1.446], [10.293, 3.597, 8.122], [5.904, 6.57, 3.685], [5.715, 9.84, 8.809], [4.265, 7.113, 9.861], [10.907, 6.259, 9.358], [8.6, 5.237, 10.642], [10.327, 1.665, 10.754], [10.889, 4.143, 10.773], [7.747, 3.948, 2.982], [9.144, 10.189, 10.018], [1.983, 1.966, 4.168], [2.651, 1.36, 11.21], [4.998, 2.215, 9.235], [3.166, 0.643, 7.691], [7.935, 2.316, 6.708], [6.149, 2.557, 1.035], [10.699, 8.634, 8.592], [10.878, 2.254, 5.566], [4.204, 0.307, 4.63], [9.872, 6.83, 6.916], [3.522, 7.536, 4.878], [3.976, 4.346, 4.277], [0.653, 10.953, 0.506], [7.435, 8.712, 2.028], [8.26, 9.438, 7.551], [3.951, 4.48, 8.279], [4.352, 9.466, 6.749], [0.922, 7.035, 3.449], [6.722, 10.033, 11.163], [9.765, 7.939, 0.296]], "Ta": [[10.275, 6.182, 11.132], [0.478, 7.24, 7.71], [3.831, 5.291, 9.9], [2.741, 2.802, 1.175], [3.563, 2.476, 7.811], [5.716, 8.449, 10.051], [8.419, 6.096, 6.226], [8.529, 9.376, 0.365], [0.637, 4.291, 9.01], [1.186, 8.722, 4.406], [9.75, 2.153, 7.061], [4.088, 9.748, 4.789], [2.519, 10.679, 0.051], [7.012, 8.109, 3.844], [3.843, 2.495, 4.634], [0.638, 5.581, 2.351]], "Ti": [[0.333, 2.391, 3.856], [3.534, 8.38, 1.802], [5.947, 3.023, 10.481], [7.3, 5.995, 9.45], [6.651, 1.402, 5.764], [4.15, 6.186, 3.918], [5.794, 10.108, 1.548], [9.068, 4.937, 3.524], [9.213, 3.104, 11.028]]}}, "structure_relaxed_by_dft": {"cubic_cell_side_angstrom": 11.24, "positions_angstrom": {"Nb": [[7.064, 2.107, 2.56], [2.421, 10.106, 7.669], [9.416, 10.919, 4.388], [6.384, 9.176, 7.079], [9.82, 10.201, 8.223], [10.649, 0.898, 1.166]], "O": [[9.737, 11.139, 6.171], [11.039, 9.803, 3.895], [0.512, 7.892, 5.924], [4.032, 10.661, 1.195], [2.193, 9.885, 5.639], [7.09, 7.501, 5.951], [3.988, 3.824, 0.005], [8.919, 2.308, 1.392], [7.703, 2.723, 10.038], [2.009, 5.201, 10.081], [9.875, 0.913, 8.407], [0.679, 10.581, 7.802], [6.647, 0.246, 2.216], [1.092, 5.401, 7.506], [9.948, 5.53, 1.821], [7.392, 7.65, 10.559], [2.76, 2.981, 6.167], [1.826, 2.859, 8.729], [7.707, 5.289, 7.808], [8.44, 9.386, 4.333], [6.593, 11.146, 6.587], [4.976, 8.376, 0.624], [2.659, 9.372, 3.267], [3.791, 2.211, 2.491], [2.987, 10.123, 9.6], [6.342, 7.461, 8.394], [8.035, 1.062, 4.237], [10.481, 0.993, 3.224], [5.866, 2.311, 4.022], [0.819, 2.152, 1.713], [2.045, 4.366, 2.03], [9.007, 4.506, 5.333], [8.46, 6.638, 4.058], [5.085, 9.036, 3.041], [5.943, 4.909, 10.055], [5.037, 2.276, 6.328], [0.75, 6.399, 0.682], [11.004, 4.201, 3.55], [3.397, 6.615, 2.283], [2.217, 8.795, 0.662], [6.013, 9.326, 5.07], [2.048, 8.173, 8.051], [9.318, 10.645, 1.482], [10.259, 3.583, 8.124], [5.875, 6.54, 3.678], [5.706, 9.844, 8.787], [4.265, 7.102, 9.832], [10.9, 6.234, 9.34], [8.582, 5.249, 10.614], [10.33, 1.655, 10.723], [10.867, 4.143, 10.769], [7.74, 3.947, 2.971], [9.12, 10.177, 10.008], [1.991, 1.927, 4.142], [2.64, 1.337, 11.175], [4.996, 2.189, 9.209], [3.165, 0.641, 7.664], [7.911, 2.339, 6.694], [6.146, 2.548, 1.026], [10.677, 8.611, 8.62], [10.878, 2.25, 5.558], [4.205, 0.322, 4.623], [9.835, 6.81, 6.916], [3.478, 7.538, 4.872], [3.949, 4.34, 4.267], [0.643, 10.893, 0.529], [7.404, 8.698, 2.024], [8.252, 9.414, 7.522], [3.953, 4.475, 8.236], [4.329, 9.442, 6.738], [0.907, 7.023, 3.463], [6.688, 10.023, 11.141], [9.763, 7.943, 0.31]], "Ta": [[10.257, 6.181, 11.119], [0.471, 7.231, 7.704], [3.843, 5.277, 9.871], [2.749, 2.789, 1.158], [3.557, 2.479, 7.79], [5.706, 8.447, 10.038], [8.386, 6.076, 6.211], [8.502, 9.359, 0.373], [0.639, 4.29, 8.989], [1.171, 8.718, 4.392], [9.727, 2.15, 7.04], [4.067, 9.727, 4.773], [2.5, 10.636, 0.044], [6.975, 8.096, 3.844], [3.84, 2.473, 4.61], [0.663, 5.569, 2.351]], "Ti": [[0.346, 2.397, 3.854], [3.505, 8.349, 1.79], [5.951, 3.006, 10.44], [7.288, 5.986, 9.421], [6.641, 1.422, 5.744], [4.12, 6.171, 3.922], [5.764, 10.081, 1.558], [9.059, 4.938, 3.516], [9.215, 3.082, 10.977]]}}, "run_times": ["melt and quench on the learned potential PET-MAD-S 1.6 (with VASP's single points, to correct its pressure), 6 runs (101 to 104 atoms): 5,406 to 9,394 s each on 4 vCPUs (AMD EPYC, Intel Xeon).", "r²SCAN+rVV10 relaxation in VASP, 6 runs (101 to 104 atoms): 590 to 2,038 s each on 16 vCPUs (AMD EPYC).", "r²SCAN response to a field in VASP, 4 runs (101 to 104 atoms): 1,660 to 4,119 s each on 16 vCPUs (AMD EPYC, Intel Xeon).", "r²SCAN+rVV10 force constants in VASP, 4 runs (101 to 104 atoms): 730 to 1,019 s each on 16 vCPUs (AMD EPYC, Intel Xeon).", "r²SCAN+rVV10 elastic constants in VASP, 6 runs (101 to 104 atoms): 1,093 to 1,898 s each on 16 vCPUs (AMD EPYC, Intel Xeon).", "HSE06 levels in VASP, 4 runs (101 to 104 atoms): 360 to 467 s each on 16 vCPUs (AMD EPYC, Intel Xeon).", "r²SCAN optical spectrum in VASP, 4 runs (101 to 104 atoms): 734 to 1,361 s each on 16 vCPUs (AMD EPYC, Intel Xeon).", "r²SCAN response to a field in VASP (again, by damped steps, as the Born charges had missed their sum rule) (101 atoms): 5,111 s on 16 vCPUs (AMD EPYC)."]}